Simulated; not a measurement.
{"formula": "Ni2SbSe3", "space_group": "R-3m", "property": "Bader charges", "method": {"name": "r²SCAN+rVV10, with Bader's analysis of the density", "program": "our DFT code", "known_error": "In our tests on over 100 crystals, our DFT code's and VASP's mean charges of an element differed by 0.01 e in the median, and by about 0.3 e at most, in perchlorates, where our DFT code's match a calculation with all the electrons."}, "notes": ["Sites are numbered by element in the order of the structure's list, and are given only where an element's atoms differ by 0.05 e or more.", "A Bader charge is not an oxidation state: in a salt it's usually smaller, and in an alloy it also counts how the atoms share the space.", "Our own script averages the atoms' charges, and gives any maximum of the density on a bond between two like atoms of a non-metal or metalloid to those atoms.", "Electrons between the atoms, as in an electride, count as an atom's unless the density has a maximum there.", "The values leave out spin–orbit coupling."], "structure": {"cell": {"a": 6.958, "c": 16.687}, "sites": [["Ni", "3a", 0, 0, 0], ["Ni", "9e", 0.5, 0, 0], ["Sb", "6c", 0, 0, 0.2343], ["Se", "18h", 0.1655, 0.8345, 0.5918]], "relaxed_in": "r²SCAN+rVV10", "starting_structure": "a calculated one from the Alexandria database"}, "values": {"mean_charges_e": {"Ni": 0.29, "Sb": 0.43, "Se": -0.33}, "charges_of_unlike_sites_e": {"Ni1": 0.5, "Ni2": 0.22}, "mean_basin_volumes_Å3": {"Ni": 11.0, "Sb": 25.7, "Se": 22.9}}, "ground_state": {"method": "r²SCAN+rVV10", "program": "our DFT code", "energy_above_hull_meV_per_atom": 102, "magnetic_order": "none"}, "run_times": {"this_property": ["Our DFT code, r²SCAN+rVV10 single point with Bader charges (12 atoms, 432 k-points): 28 s on 16 vCPUs (Intel Xeon)."]}}